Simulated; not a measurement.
{"material": "amorphous In₆₁Ga₂₄Sn₁₅ oxide", "family": "amorphous oxide semiconductors", "design": {"base": "In", "second": "Sn", "second_percent": 15, "third": "Ga", "third_percent": 24, "fourth": null, "fourth_percent": 0}, "nominal_atomic_percent": {"Ga": 9.32, "In": 23.69, "O": 61.17, "Sn": 5.83}, "method": "One cell of this glass, which learned potentials quenched from the melt and DFT then relaxed. One cell's values scatter about the glass's. Springs kept the hot anions from pairing. So fast a quench leaves more disorder than a real glass has, and the composition may really crystallise or unmix. VASP then calculated the cells in r²SCAN+rVV10 at one k-point, without spin. A cell counts as relaxed if no force is over 0.15 eV/Å. A learned potential proposes how the ions follow a strain or a field, and directions in which it slides are pinned. That can leave one cell's modulus a fifth too high. The moduli are Voigt's averages, an upper bound. Neighbours are counted within 1.32 times the cation's usual distance to its three nearest anions, and their means are over the cations. The mean bond length averages each kind of bond's median. The formation energy is from the elements' crystals and molecules, whose runs had their own cutoff and k-meshes, with no correction. The electrons' responses are plain r²SCAN's. ε∞ is from our DFT code, by perturbation theory on a 3×3×3 mesh, with the cells as VASP had relaxed them. The ions' part of κ is VASP's, with Born charges from a finite field at one k-point. The spectrum is VASP's, of independent electrons on a 3×3×3 mesh, with the empty bands raised by HSE06's shift. Tauc's line is fitted where α is 30,000 to 200,000 per cm, and no gap is given where it ends well below the cells' lowest transitions. The index is at 633 nm, from our DFT code's ε∞, with that spectrum's dispersion.", "check_against_measurements": {"summary": "Against measurements on dense films and bulk glasses of oxides and oxynitrides, this method's mean error, and its root-mean-square error in a change, were: density 1% low and 5% (45 cases); Young's modulus 18% low and 21% (29 cases); index 1% high and 3% (34 cases); dielectric constant κ 3% low and 37% (76 cases); Tauc gap 13% low and 23% (31 cases, and 1 with no value). Over amorphous materials of all sorts, they were 1% high and 2% for 50 bond lengths, and 1% high and 13% for 53 coordination numbers. No formation energy or thermal conductivity was compared. Those cases had ε∞ from VASP's finite field at one k-point, so the index and κ with our DFT code's ε∞ haven't been compared with measurements.", "properties": {"density": {"bar": "met", "least_change_taken_as_resolved": "12%"}, "Young's modulus": {"bar": "missed, with an error in a change of 21% (23% among films), against a bar of 11% and 64% for predicting no change", "least_change_taken_as_resolved": "26%"}, "refractive index": {"bar": "missed, with an error in a change of 4.1% among films, against a bar of 3.5% and 19% for predicting no change", "least_change_taken_as_resolved": "7%"}, "dielectric constant κ": {"bar": "missed, with an error in a change of 37% (45% among films), against a bar of 15% and 90% for predicting no change", "least_change_taken_as_resolved": "57%"}, "mean bond length": {"bar": "missed, with an error in a change of 2.7% among films, against a bar of 2% and 22% for predicting no change", "least_change_taken_as_resolved": "4%"}, "mean coordination number": {"bar": "missed, with an error in a change of 13% (15% among films), against a bar of 10% and 69% for predicting no change", "least_change_taken_as_resolved": "17%"}}}, "atoms_in_the_cell": {"Ga": 9, "In": 23, "O": 60, "Sn": 6}, "density_g_per_cm3": 6.457, "youngs_modulus_gpa": 108.349, "mean_coordination": 5.421, "mean_bond_length_angstrom": 2.086, "formation_energy_ev_per_atom": -1.837, "static_dielectric_constant": 14.231, "refractive_index": 2.11, "bulk_modulus_gpa": 96.748, "shear_modulus_gpa": 41.249, "electronic_dielectric_constant": 4.225, "hse06_gap_between_levels_at_gamma_ev": 2.4, "failures": [], "structure_from_the_learned_potential": {"cubic_cell_side_angstrom": 10.871, "positions_angstrom": {"Ga": [[6.252, 5.293, 1.145], [2.996, 6.136, 4.645], [3.114, 3.482, 7.342], [2.32, 1.704, 10.034], [9.059, 9.981, 6.366], [9.108, 8.918, 3.432], [3.685, 1.223, 1.899], [1.385, 10.359, 7.574], [0.505, 4.727, 6.409]], "In": [[3.598, 9.013, 2.66], [10.091, 7.612, 8.352], [6.649, 8.438, 8.315], [9.507, 5.391, 2.615], [8.393, 5.025, 9.649], [7.816, 7.97, 0.356], [6.6, 10.671, 2.53], [9.374, 2.43, 4.339], [5.152, 3.138, 9.778], [10.243, 1.886, 7.602], [4.057, 10.264, 10.503], [2.648, 4.452, 1.766], [1.319, 8.018, 10.74], [1.164, 5.156, 9.727], [6.216, 8.782, 5.309], [0.719, 8.083, 4.932], [6.806, 2.68, 6.755], [4.327, 0.531, 7.204], [3.411, 8.045, 7.533], [4.066, 6.643, 10.471], [10.404, 10.682, 10.189], [1.865, 1.787, 4.767], [8.794, 6.225, 5.686]], "O": [[4.109, 6.586, 6.056], [3.179, 10.09, 8.6], [1.226, 5.954, 5.25], [3.415, 2.104, 8.512], [7.873, 1.362, 3.266], [3.279, 8.5, 0.556], [5.491, 9.07, 3.513], [2.468, 6.996, 9.079], [8.594, 9.617, 10.168], [4.147, 1.7, 0.029], [9.02, 3.378, 1.959], [10.76, 9.639, 3.74], [10.658, 6.687, 10.094], [5.253, 1.715, 5.699], [6.939, 3.844, 10.819], [0.208, 9.37, 0.995], [5.888, 7.026, 0.62], [10.001, 5.622, 7.299], [5.082, 9.364, 6.894], [2.174, 0.476, 0.659], [10.59, 10.87, 6.708], [7.051, 0.983, 0.614], [2.534, 10.838, 3.213], [6.971, 7.068, 6.304], [2.459, 7.678, 3.722], [9.755, 8.176, 6.366], [5.992, 4.293, 5.509], [4.703, 10.505, 1.6], [9.133, 4.546, 4.513], [0.243, 1.582, 3.502], [5.963, 9.732, 9.827], [0.477, 9.216, 8.975], [7.724, 10.073, 7.621], [2.396, 0.626, 6.369], [9.081, 1.325, 9.247], [7.243, 4.525, 7.89], [1.697, 3.275, 10.866], [0.91, 1.037, 8.942], [6.407, 4.271, 2.674], [0.229, 2.953, 5.948], [8.099, 7.11, 9.164], [2.952, 2.644, 2.929], [10.141, 3.945, 9.948], [3.851, 5.092, 3.423], [9.573, 7.15, 3.84], [8.281, 5.983, 0.994], [4.485, 4.673, 0.396], [10.421, 1.118, 0.969], [3.086, 3.449, 5.51], [1.584, 4.337, 7.875], [8.594, 1.883, 6.227], [8.065, 9.668, 4.816], [0.476, 4.478, 2.089], [6.122, 1.582, 8.521], [4.516, 4.377, 8.145], [5.169, 7.003, 8.537], [7.982, 9.143, 2.063], [1.758, 8.772, 6.557], [2.155, 6.054, 0.549], [5.357, 1.879, 2.766]], "Sn": [[5.654, 5.608, 7.044], [10.647, 3.064, 0.824], [4.772, 3.328, 4.164], [0.733, 10.868, 2.256], [7.392, 0.312, 9.557], [7.168, 2.598, 1.793]]}}, "structure_relaxed_by_dft": {"cubic_cell_side_angstrom": 10.831, "positions_angstrom": {"Ga": [[6.231, 5.274, 1.151], [2.982, 6.113, 4.623], [3.097, 3.448, 7.313], [2.322, 1.699, 10.0], [8.996, 10.011, 6.311], [9.056, 8.901, 3.406], [3.678, 1.207, 1.9], [1.391, 10.34, 7.543], [0.492, 4.706, 6.396]], "In": [[3.569, 8.959, 2.625], [10.007, 7.639, 8.347], [6.617, 8.41, 8.254], [9.48, 5.385, 2.606], [8.377, 5.007, 9.62], [7.754, 7.951, 0.336], [6.566, 10.629, 2.557], [9.356, 2.429, 4.328], [5.148, 3.117, 9.742], [10.218, 1.906, 7.592], [4.068, 10.219, 10.453], [2.649, 4.441, 1.755], [1.3, 7.987, 10.701], [1.133, 5.143, 9.684], [6.145, 8.656, 5.255], [0.698, 8.072, 4.917], [6.796, 2.658, 6.727], [4.341, 0.519, 7.163], [3.39, 8.009, 7.5], [4.04, 6.606, 10.417], [10.388, 10.646, 10.159], [1.873, 1.805, 4.742], [8.782, 6.215, 5.682]], "O": [[4.131, 6.591, 6.004], [3.182, 10.043, 8.559], [1.222, 5.952, 5.268], [3.43, 2.077, 8.483], [7.878, 1.342, 3.252], [3.262, 8.467, 0.524], [5.464, 8.962, 3.457], [2.426, 6.931, 9.014], [8.607, 9.55, 10.089], [4.141, 1.679, 0.036], [8.984, 3.381, 1.945], [10.692, 9.656, 3.761], [10.576, 6.668, 10.074], [5.234, 1.724, 5.655], [6.919, 3.814, 10.784], [0.198, 9.316, 1.029], [5.841, 7.01, 0.631], [9.959, 5.605, 7.313], [5.065, 9.324, 6.842], [2.147, 0.471, 0.674], [10.556, 0.024, 6.683], [7.031, 0.955, 0.605], [2.533, 10.793, 3.223], [6.954, 7.026, 6.305], [2.421, 7.651, 3.694], [9.699, 8.176, 6.346], [5.991, 4.289, 5.49], [4.692, 10.446, 1.596], [9.103, 4.537, 4.509], [0.263, 1.621, 3.455], [5.973, 9.663, 9.813], [0.501, 9.183, 8.95], [7.682, 10.067, 7.598], [2.406, 0.665, 6.349], [9.055, 1.341, 9.227], [7.2, 4.482, 7.89], [1.702, 3.266, 0.011], [0.917, 1.038, 8.905], [6.375, 4.233, 2.68], [0.222, 2.933, 5.906], [8.036, 7.072, 9.124], [2.956, 2.644, 2.918], [10.107, 3.91, 9.916], [3.867, 5.097, 3.391], [9.542, 7.14, 3.821], [8.229, 5.97, 1.001], [4.467, 4.642, 0.397], [10.359, 1.103, 0.975], [3.083, 3.486, 5.479], [1.538, 4.243, 7.87], [8.568, 1.826, 6.198], [7.973, 9.629, 4.78], [0.487, 4.463, 2.111], [6.099, 1.555, 8.478], [4.474, 4.377, 8.133], [5.137, 6.979, 8.511], [7.954, 9.139, 2.017], [1.768, 8.767, 6.509], [2.134, 6.042, 0.551], [5.357, 1.847, 2.763]], "Sn": [[5.633, 5.577, 7.031], [10.621, 3.045, 0.841], [4.782, 3.331, 4.133], [0.726, 0.001, 2.264], [7.385, 0.3, 9.516], [7.154, 2.572, 1.775]]}}, "run_times": ["r²SCAN response to a field in our DFT code, 4 runs (98 to 100 atoms): 27 to 30 s each on one H100."]}